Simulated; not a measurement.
{"formula": "Cr", "space_group": "Im-3m", "property": "barrier to an atom's migration", "of": {"atom": "Cr", "mechanism": "vacancy", "path": "the easiest"}, "method": {"name": "r²SCAN in a supercell, on paths from nudged elastic bands in the learned potential PET-OMat", "program": "The DFT code, with UPET 0.3.1 and ASE 3.30 for the paths"}, "notes": ["The barrier is the least energy, above the lowest form of one isolated vacancy, at which the hops that were found join into an endless path. The energy to make the vacancy, its binding to other defects, and zero-point motion are left out.", "The supercell has 54 atoms and repeats every 8.9 Å, with the crystal's lattice held. The vacancy is neutral, since the crystal is a metal.", "Fixed settings of the search for hops, unless a run says otherwise: BFGS relaxes the defect's forms to 0.015 eV/Å or for 150 steps, whichever comes first. A band starts with 5 to 9 images between its ends, and has springs of 1 eV/Å² and the improved tangent. FIRE moves it to 0.3 eV/Å or for 25 steps, and then, with its top image climbing and looser limits for the others, to 0.04 eV/Å or for 80 steps. A band that passes a resting place is split there. A top image that hasn't settled is then moved on its own, by BFGS. A hop is given up if its ends relax to other places, if over 0.12 eV/Å is left on its top image, or if an atom jumps over 2.2 Å between images. In a larger cell BFGS relaxes each form and saddle to 0.01 eV/Å or for 110 steps, with a saddle kept from moving along its band. Any band still running 120 minutes into the search is stopped, and so is any relaxation at 180 minutes.", "Fixed settings of DFT's correction of a hop: it takes up to 10 quasi-Newton steps, which start from the potential's force constants and move no atom over 0.2 Å. They end once the next is predicted to change the energy by under 0.02 eV, or 0.06 after the last that is allowed, and that change is added. A saddle whose first forces reach 0.15 eV/Å (rms) is also tested by a step off it.", "The remaining notes are on the crystal's structure and ground state.", "r²SCAN can give a metal moments that are too large, or that the real one lacks, and can choose the wrong order.", "r²SCAN's large moments on Cr made several metals' volumes over 5% too large in our tests."], "caution": "Some of these results are doubtful; see the notes after them.", "values": {"barrier_eV": 1.83, "path_crosses_the_crystal": "in all three directions", "hops_calculated_in_DFT": [{"between": "two Cr sites", "length_Å": 2.56, "direction": "along ⟨111⟩", "saddle_above_the_lowest_form_eV": 1.83}], "neighbours_of_the_moving_atom": {"at_the_limiting_saddle": "6 Cr at 2.51 to 2.56 Å", "nearest_other_atom_there": "Cr at 3.16 Å", "nearest_Cr_there_had_they_not_moved": "2.46 Å", "nearest_Cr_when_it_is_on_its_lattice_site": "14 at 2.56 to 2.96 Å"}, "by_the_learned_potential_alone": {"barrier_without_size_correction_eV": 1.23, "energies_along_the_limiting_hop_without_size_correction_eV": [0.0, 0.47, 1.09, 1.23, 1.1, 0.48, 0.0], "limiting_hop_bows_by_Å": 0.0}}, "structure": {"cell": {"a": 2.961}, "sites": [["Cr", "2a", 0, 0, 0]], "relaxed_in": "r²SCAN", "starting_structure": "a measured one from the Crystallography Open Database"}, "ground_state": {"method": "r²SCAN", "program": "dft", "energy_above_hull_meV_per_atom": 0, "magnetic_order": "antiferromagnetic"}, "notes_on_the_results": {"notes": ["The potential's own values come from structures that the learned potential PET-OMat relaxed and DFT didn't. The potential was trained on PBE.", "For the vacancy, DFT's energy is that of a structure which the potential relaxed and DFT didn't, since DFT's forces on it were already small.", "The barrier isn't corrected for the strain between the defect and its periodic copies, which is often worth 0.1 eV. The potential's correction, from a cell of 216 atoms (15.4 Å), wasn't applied, since the potential is too far from r²SCAN here.", "The supercell's net moment is 4.6 μB with the vacancy at rest, and 2.1 at the saddle, where the moving Cr has 2.7. Each was started from one pattern of spins, and other states of the spins or orbitals, which weren't searched, could shift the barrier. Hops that differ only in the spins of their two sites count as one, so another of them may be lower.", "On the potential's vacancy and saddle, r²SCAN found forces of 0.14 eV/Å (rms). Relaxing the saddle in r²SCAN moved atoms by up to 0.04 Å. That took 2 steps for the saddle.", "For such a defect a potential can be much farther from DFT than for a simple ion in a salt. To the potential this lattice is stretched, with a mean tension of 12.7 GPa, which can shift its own values. PET-OMat takes no spins as input, and learned mostly from parallel ones.", "In the supercell the potential has 1.23 eV for the saddle that limits its own easiest path, and on the same structures, with no atom moved, a second potential, MACE-MPA-0, has 1.41 eV.", "The search follows a limited number of forms and hops, and can miss a lower path. Of 2 candidate hops, 1 was followed to a saddle.", "The remaining notes are on the crystal's structure and ground state.", "Its volume ends 8% larger than in the measured structure from which it began, which is beyond the usual error.", "Learned potentials relaxed some other structures of this formula and put them higher, and DFT didn't calculate them, so one may still be lower."]}, "run_times": {"this_property": ["The learned potential PET-OMat, relaxations and nudged elastic bands for a vacancy's hops (53 atoms, at least 1 path, minima and saddles relaxed again with 215 atoms): 46 s on 16 vCPUs (AMD EPYC).", "The learned potential PET-OMat, finite-difference Hessian to precondition DFT's steps, 2 runs (53 atoms): 24 to 31 s each on 4 vCPUs.", "r²SCAN single point, 5 runs (53 atoms, 5×5×5 k-mesh, spin-polarised): 2.2 to 23 min each on 16 vCPUs, summing to 62 min.", "Together these used 17 vCPU-hours."]}}